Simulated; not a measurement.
{"formula": "La2Bi2Ti3O12", "space_group": "Fmm2", "property": "infrared spectrum", "method": {"name": "r²SCAN, from the harmonic vibrations at Γ and the Born charges", "program": "dft", "known_error": "In our tests of r²SCAN on 200 measured infrared and Raman lines of 41 crystals, half of the frequencies were within 1.6% and nine in ten within 7%, soft ones worst, but no intensity was compared with a measurement."}, "notes": ["By symmetry, the optical modes are 10A2, seen in Raman spectra alone; and 16A1 + 12B1 + 16B2, seen in both Raman and infrared spectra.", "Only a few kinds of bond are examined in naming a mode's motion, so it may also stretch others.", "The lines are at their harmonic, transverse frequencies. Stability away from Γ wasn't calculated. Intensities are areas, averaged over directions and for a mole of the formula as it's written. A relative one has the largest as 100, and is null where symmetry forbids the line. Brackets give the direction of the field that is absorbed. Only the main shares of the kinetic energy are given.", "r²SCAN can greatly overstate the polar distortion of a salt of Pb or Bi, and the frequencies and the static permittivity may then be well off.", "The values leave out spin–orbit coupling."], "caution": "Some of these results are doubtful; see the notes after them.", "structure": {"cell": {"a": 5.429, "b": 33.075, "c": 5.439}, "sites": [["La", "8c", 0, 0.0651, 0], ["Bi", "8c", 0, 0.2115, 0.0832], ["Ti", "4a", 0, 0, 0.4989], ["Ti", "8c", 0, 0.1274, 0.5019], ["O", "8b", 0.25, 0.25, 0.2968], ["O", "8c", 0, 0.0583, 0.4973], ["O", "8c", 0, 0.181, 0.4877], ["O", "8d", 0.2509, 0, 0.7464], ["O", "16e", 0.2497, 0.115, 0.2479]], "relaxed_in": "r²SCAN", "starting_structure": "a calculated one from the Alexandria database"}, "values": {"infrared_active_lines": 44, "strongest_line_cm-1": 222, "its_intensity_km_per_mol": 3814, "total_intensity_km_per_mol": 30401, "highest_polar_longitudinal_frequency_cm-1": 845, "lines": [{"frequency_cm-1": 22, "symmetry": "B1 (∥ a)", "relative_intensity": 2, "raman_active": true, "kinetic_energy": "Bi 55%, La 22%"}, {"frequency_cm-1": 46, "symmetry": "A1 (∥ c)", "relative_intensity": 0, "raman_active": true, "kinetic_energy": "Bi 51%, La 34%"}, {"frequency_cm-1": 53, "symmetry": "B2 (∥ b)", "relative_intensity": 9, "raman_active": true, "kinetic_energy": "Bi 57%, La 18%, O 17%"}, {"frequency_cm-1": 60, "symmetry": "A2", "relative_intensity": null, "raman_active": true, "kinetic_energy": "La 73%"}, {"frequency_cm-1": 64, "symmetry": "B2 (∥ b)", "relative_intensity": 3, "raman_active": true, "kinetic_energy": "La 63%, Bi 20%"}, {"frequency_cm-1": 71, "symmetry": "B2 (∥ b)", "relative_intensity": 0, "raman_active": true, "kinetic_energy": "Bi 72%, La 18%"}, {"frequency_cm-1": 73, "symmetry": "B1 (∥ a)", "relative_intensity": 60, "raman_active": true, "kinetic_energy": "O 70%, La 29%"}, {"frequency_cm-1": 75, "symmetry": "A1 (∥ c)", "relative_intensity": 59, "raman_active": true, "kinetic_energy": "O 75%, La 20%"}, {"frequency_cm-1": 81, "symmetry": "A2", "relative_intensity": null, "raman_active": true, "kinetic_energy": "Bi 96%"}, {"frequency_cm-1": 109, "symmetry": "A1 (∥ c)", "relative_intensity": 0, "raman_active": true, "kinetic_energy": "La 51%, O 24%, Ti 20%"}, {"frequency_cm-1": 130, "symmetry": "B1 (∥ a)", "relative_intensity": 7, "raman_active": true, "kinetic_energy": "O 47%, Ti 44%"}, {"frequency_cm-1": 141, "symmetry": "A2", "relative_intensity": null, "raman_active": true, "kinetic_energy": "Ti 43%, O 33%, La 22%"}, {"frequency_cm-1": 145, "symmetry": "A1 (∥ c)", "relative_intensity": 12, "raman_active": true, "kinetic_energy": "Ti 54%, O 32%"}, {"frequency_cm-1": 148, "symmetry": "B2 (∥ b)", "relative_intensity": 5, "raman_active": true, "kinetic_energy": "Ti 48%, O 34%, La 18%"}, {"frequency_cm-1": 161, "symmetry": "A1 (∥ c)", "relative_intensity": 1, "raman_active": true, "kinetic_energy": "Bi 83%"}, {"frequency_cm-1": 177, "symmetry": "B2 (∥ b)", "relative_intensity": 20, "raman_active": true, "kinetic_energy": "La 43%, O 31%, Ti 24%"}, {"frequency_cm-1": 184, "symmetry": "B1 (∥ a)", "relative_intensity": 14, "raman_active": true, "kinetic_energy": "Ti 68%, O 24%"}, {"frequency_cm-1": 185, "symmetry": "A1 (∥ c)", "relative_intensity": 15, "raman_active": true, "kinetic_energy": "Ti 63%, O 25%"}, {"frequency_cm-1": 205, "symmetry": "B1 (∥ a)", "relative_intensity": 0, "raman_active": true, "kinetic_energy": "O 92%"}, {"frequency_cm-1": 210, "symmetry": "B2 (∥ b)", "relative_intensity": 1, "raman_active": true, "kinetic_energy": "Ti 49%, O 41%"}, {"frequency_cm-1": 216, "symmetry": "A1 (∥ c)", "relative_intensity": 6, "raman_active": true, "kinetic_energy": "O 61%, Ti 18%"}, {"frequency_cm-1": 217, "symmetry": "A2", "relative_intensity": null, "raman_active": true, "kinetic_energy": "O 99%"}, {"frequency_cm-1": 222, "symmetry": "B1 (∥ a)", "relative_intensity": 100, "raman_active": true, "kinetic_energy": "O 53%, Ti 45%"}, {"frequency_cm-1": 224, "symmetry": "A1 (∥ c)", "relative_intensity": 58, "raman_active": true, "kinetic_energy": "O 48%, Ti 42%"}, {"frequency_cm-1": 228, "symmetry": "A2", "relative_intensity": null, "raman_active": true, "kinetic_energy": "O 93%"}, {"frequency_cm-1": 236, "symmetry": "A1 (∥ c)", "relative_intensity": 42, "raman_active": true, "kinetic_energy": "O 65%, Ti 23%"}, {"frequency_cm-1": 248, "symmetry": "A2", "relative_intensity": null, "raman_active": true, "kinetic_energy": "O 64%, Ti 36%", "motion": "stretches Ti–O"}, {"frequency_cm-1": 250, "symmetry": "B2 (∥ b)", "relative_intensity": 0, "raman_active": true, "kinetic_energy": "O 74%, Ti 26%", "motion": "stretches Ti–O"}, {"frequency_cm-1": 260, "symmetry": "B2 (∥ b)", "relative_intensity": 19, "raman_active": true, "kinetic_energy": "O 80%, Ti 19%"}, {"frequency_cm-1": 269, "symmetry": "B1 (∥ a)", "relative_intensity": 33, "raman_active": true, "kinetic_energy": "O 92%"}, {"frequency_cm-1": 273, "symmetry": "A1 (∥ c)", "relative_intensity": 32, "raman_active": true, "kinetic_energy": "O 88%"}, {"frequency_cm-1": 276, "symmetry": "B1 (∥ a)", "relative_intensity": 0, "raman_active": true, "kinetic_energy": "O 93%"}, {"frequency_cm-1": 301, "symmetry": "A2", "relative_intensity": null, "raman_active": true, "kinetic_energy": "O 99%"}, {"frequency_cm-1": 301, "symmetry": "B1 (∥ a)", "relative_intensity": 0, "raman_active": true, "kinetic_energy": "O 100%"}, {"frequency_cm-1": 303, "symmetry": "B2 (∥ b)", "relative_intensity": 1, "raman_active": true, "kinetic_energy": "O 98%"}, {"frequency_cm-1": 307, "symmetry": "A2", "relative_intensity": null, "raman_active": true, "kinetic_energy": "O 100%"}, {"frequency_cm-1": 339, "symmetry": "A1 (∥ c)", "relative_intensity": 2, "raman_active": true, "kinetic_energy": "O 94%"}, {"frequency_cm-1": 370, "symmetry": "B2 (∥ b)", "relative_intensity": 98, "raman_active": true, "kinetic_energy": "O 64%, Ti 36%"}, {"frequency_cm-1": 454, "symmetry": "B2 (∥ b)", "relative_intensity": 6, "raman_active": true, "kinetic_energy": "O 87%"}, {"frequency_cm-1": 463, "symmetry": "B1 (∥ a)", "relative_intensity": 8, "raman_active": true, "kinetic_energy": "O 99%"}, {"frequency_cm-1": 473, "symmetry": "A2", "relative_intensity": null, "raman_active": true, "kinetic_energy": "O 100%"}, {"frequency_cm-1": 476, "symmetry": "B2 (∥ b)", "relative_intensity": 11, "raman_active": true, "kinetic_energy": "O 86%"}, {"frequency_cm-1": 506, "symmetry": "A1 (∥ c)", "relative_intensity": 0, "raman_active": true, "kinetic_energy": "O 87%"}, {"frequency_cm-1": 542, "symmetry": "B1 (∥ a)", "relative_intensity": 18, "raman_active": true, "kinetic_energy": "O 99%", "motion": "stretches Ti–O"}, {"frequency_cm-1": 545, "symmetry": "B2 (∥ b)", "relative_intensity": 9, "raman_active": true, "kinetic_energy": "O 98%", "motion": "stretches Ti–O"}, {"frequency_cm-1": 545, "symmetry": "A2", "relative_intensity": null, "raman_active": true, "kinetic_energy": "O 99%", "motion": "stretches Ti–O"}, {"frequency_cm-1": 545, "symmetry": "A1 (∥ c)", "relative_intensity": 17, "raman_active": true, "kinetic_energy": "O 99%", "motion": "stretches Ti–O"}, {"frequency_cm-1": 554, "symmetry": "B2 (∥ b)", "relative_intensity": 24, "raman_active": true, "kinetic_energy": "O 95%", "motion": "stretches Ti–O"}, {"frequency_cm-1": 601, "symmetry": "B1 (∥ a)", "relative_intensity": 32, "raman_active": true, "kinetic_energy": "O 99%", "motion": "stretches Ti–O"}, {"frequency_cm-1": 603, "symmetry": "A1 (∥ c)", "relative_intensity": 32, "raman_active": true, "kinetic_energy": "O 99%", "motion": "stretches Ti–O"}, {"frequency_cm-1": 637, "symmetry": "B2 (∥ b)", "relative_intensity": 17, "raman_active": true, "kinetic_energy": "O 86%", "motion": "stretches Ti–O"}, {"frequency_cm-1": 666, "symmetry": "A1 (∥ c)", "relative_intensity": 0, "raman_active": true, "kinetic_energy": "O 98%", "motion": "stretches Ti–O"}, {"frequency_cm-1": 801, "symmetry": "B2 (∥ b)", "relative_intensity": 19, "raman_active": true, "kinetic_energy": "O 76%, Ti 24%", "motion": "stretches Ti–O"}, {"frequency_cm-1": 843, "symmetry": "A1 (∥ c)", "relative_intensity": 0, "raman_active": true, "kinetic_energy": "O 74%, Ti 26%", "motion": "stretches Ti–O"}]}, "ground_state": {"method": "r²SCAN", "program": "dft", "energy_above_hull_meV_per_atom": 0, "magnetic_order": "none"}, "notes_on_the_results": {"notes": ["The second strongest line, at 370 cm⁻¹, is 98% as strong as the strongest, so a small error could make them change places.", "The Born charges, as means over directions and each element's atoms, are 4.30 for La, 4.55 for Bi, 6.01 for Ti and −2.98 for O. A line's dipole needn't follow from the mean Born charges, since their principal values run from −5.43 to −1.87 for O.", "The remaining notes are on the crystal's structure and ground state.", "Without spin–orbit coupling, a wide gap in r²SCAN of an oxide of Bi is typically within about 10% of the measured edge of absorption."]}, "run_times": {"this_property": ["r²SCAN DFPT Γ-point phonons, permittivity and Born charges with their ground state (19 atoms, 60 k-points, further k-points of its own for the field's response): 89 s on 16 vCPUs (Intel Xeon).", "r²SCAN DFPT Γ-point phonons with their ground state (19 atoms, 240 k-points): 2.5 min on 16 vCPUs (Intel Xeon).", "Together these used 63 vCPU-minutes."]}}